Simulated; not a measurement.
{"formula": "Y3UO7", "space_group": "Cmcm", "property": "magnetic ground state among collinear orders", "method": {"name": "r²SCAN+U (U = 1 eV on uranium)", "program": "dft", "known_error": "On oxides and halides of Ce and uranium we have tested it on only two measured magnets, which are too few to give its error."}, "notes": ["The moments are spins alone, and a site's is that within a sphere whose radius is about 0.4 of its atom's shortest bond.", "The values with spin–orbit coupling rest on a further run, with no atom moved and the spins started along c. All the others leave it out. A small change in an actinide's spin doesn't show that the coupling matters little.", "The moments on uranium are the spins alone, without the orbital moment, which opposes the spin and is usually as large or larger. The real moments on uranium, and their order, may be quite different, or they may vanish.", "In our tests on UO₂, CeO₂ and CeF₃, the gap in r²SCAN+U was about 1 to 3 eV too narrow (against the measured gaps in Chen and Kaltsoyannis, J. Phys. Chem. C 126, 11426, 2022; Lukens et al., Chemical Science, 2023; and Itoh et al., Journal of Luminescence, 2009).", "With spin–orbit coupling a gap in r²SCAN+U is usually too narrow, so it needn't be nearer the real one than the gap without."], "caution": "Some of these results are doubtful; see the notes after them.", "structure": {"cell": {"a": 7.549, "b": 10.734, "c": 7.668}, "sites": [["Y", "4a", 0, 0, 0], ["Y", "8g", 0.232, 0.2627, 0.25], ["U", "4b", 0, 0.5, 0], ["O", "4c", 0, 0.1338, 0.25], ["O", "4c", 0, 0.4041, 0.25], ["O", "4c", 0, 0.8661, 0.25], ["O", "16h", 0.212, 0.3745, 0.5304]], "relaxed_in": "r²SCAN+U (U = 1 eV on uranium)", "starting_structure": "a calculated one from the Alexandria database"}, "values": {"magnetic_order": "ferromagnetic", "kind_of_order_is_decided_in_this_method": false, "net_moment_μB_per_formula_unit": 1.0, "magnetisation_T": 0.075, "site_moments_μB": {"U": 0.87}, "with_spin_orbit": {"sizes_of_spin_moments_μB": {"U": 0.79}, "net_spin_moment_μB_per_formula_unit": 0.93}, "without_it_on_the_same_k_points": {"sizes_of_spin_moments_μB": {"U": 0.87}, "net_spin_moment_μB_per_formula_unit": 1.0}, "list_of_orders": [{"order": "parallel spins", "energy_meV_per_magnetic_atom": 0}, {"order": "spins opposed in none of the U–U pairs at 3.83 Å and all at 6.56 Å", "energy_meV_per_magnetic_atom": 0.0}, {"order": "spins opposed in none of the U–U pairs at 3.83 Å and half at 6.56 Å", "energy_meV_per_magnetic_atom": 0.0}, {"order": "spins opposed in half of the U–U pairs at 3.83 Å and half at 6.56 Å", "energy_meV_per_magnetic_atom": 0.7}, {"order": "spins opposed in all of the U–U pairs at 3.83 Å and all at 6.56 Å", "energy_meV_per_magnetic_atom": 1.3}]}, "ground_state": {"method": "r²SCAN+U", "program": "dft", "energy_above_hull_meV_per_atom": 37}, "notes_on_the_results": {"notes": ["By their coarse meshes of k-points, the list's energies can be several meV off.", "The magnetic order is undecided, since the lowest states are too close to rank with confidence. One of them has opposed spins and no net moment, and the values are for another.", "This is the lowest state found from ten collinear starts. The list's distances and energies, per U, are from rougher runs with fewer k-points, on the structure relaxed from parallel spins. With the full k-points, and relaxed only where that promised a gain, the best other state lies within 0.1 meV per U of it. In the rougher runs, an opposed order at +1.4 meV per U has a gap in r²SCAN+U that is 0.10 eV wider than parallel spins'. The list leaves out further states, from +0.7 up.", "The electrons with a U may settle in several states, and this is the lowest that a search found in this cell."]}}